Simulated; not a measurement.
{"material": "amorphous Ti₀.₆Al₀.₄O₁.₈ on SiGe", "family": "amorphous insulators on silicon, germanium and other cubic channels", "design": {"channel": "SiGe", "host": "Ti", "guest": "Al", "share": 0.4, "nitrogen": 0}, "what": "one cell of amorphous Ti₀.₆Al₀.₄O₁.₈", "formula": "Al16Ti24O72", "method": "Quenched from the melt with the learned potential PET-MAD, which also gave the vibrations, and relaxed with its cell in r²SCAN (our DFT code). The gap with vibrations is from one snapshot, so its difference from the gap at rest is noisy. A gap is at Γ. It passes over one filled level for every 20 anions, and up to as many empty ones that are spread over fewer than ten atoms. The optical permittivity is from r²SCAN in VASP.", "check_against_measurements": {"summary": "This method failed its check, against internal photoemission from one group on 12 channels and photoemission from seven groups on silicon. Between channels, a change in the insulator's conduction edge over the channel's valence edge was 0.68 eV off (root mean square), where 0.5 was allowed and predicting no change gives 0.70. A change of insulator was 0.69 eV off for electrons, against 0.64, and 0.87 for holes, against 0.92. Without silica, both were about twice as far off as predicting no change. Against internal photoemission, the conduction edges of insulators other than silica lay 0.5 eV too low on silicon, on average, and 0.5 eV too high on germanium. Barriers for holes were 0.7 eV too high on average, and Al₂O₃'s and HfO₂'s on silicon 0.9 to 2.3 eV too high. Nine of the alloy channels weren't compared, SiGe among them. The channel's gap, which the barrier for electrons subtracts, is unchecked, as are the density, the permittivity and the bonds.", "properties": {}}, "caveats": ["By our own rule, a cell is partly crystallised if its cations' strongest Bragg peak is over half a perfect crystal's. Glassy ones have 0.15 to 0.4 of it, and some lie between.", "The hybrid's gaps of these glasses can miss those of real films by about 2 eV either way. Silica's is 9.9 eV against a measured 8.9 (Afanas'ev and Stesmans, 2000)."], "quench_ps": 14.7, "partly_crystallised": false, "density_g_cm3": 3.367, "optical_permittivity_zz": 4.133, "gap_ev": {"r2scan": 3.431, "hse06": 4.635, "dielectric_dependent_pbe0": 5.328, "dielectric_dependent_pbe0_with_vibrations": 4.997}, "cations": {"Al": {"anions_around": 4.625, "median_bond_angstrom": 1.82}, "Ti": {"anions_around": 5.333, "median_bond_angstrom": 1.92}}, "largest_force_left_ev_angstrom": 0.047, "structure_from_learned_potential": {"lattice_angstrom": [[11.053, 0.0, 0.0], [0.0, 11.053, 0.0], [0.0, 0.0, 11.053]], "sites_fractional": [["O", 0.4373, 0.8048, 0.3434], ["O", 0.1026, 0.648, 0.8351], ["O", 0.8771, 0.2726, 0.6249], ["O", 0.2948, 0.7226, 0.674], ["Ti", 0.1912, 0.0063, 0.8711], ["Ti", 0.7599, 0.2164, 0.1457], ["Al", 0.8094, 0.4111, 0.6655], ["Ti", 0.5663, 0.3736, 0.9925], ["O", 0.3123, 0.2802, 0.9337], ["O", 0.0399, 0.9357, 0.43], ["O", 0.167, 0.0635, 0.1824], ["Ti", 0.0873, 0.4105, 0.5411], ["O", 0.124, 0.5684, 0.5949], ["O", 0.8185, 0.8032, 0.458], ["O", 0.1652, 0.9085, 0.755], ["Ti", 0.2655, 0.3882, 0.037], ["Al", 0.8489, 0.1188, 0.6382], ["O", 0.5663, 0.6257, 0.3064], ["O", 0.2407, 0.8869, 0.999], ["Al", 0.9468, 0.3477, 0.9299], ["O", 0.2139, 0.1537, 0.7659], ["Al", 0.1761, 0.6541, 0.2824], ["O", 0.5298, 0.1029, 0.7358], ["Ti", 0.393, 0.1919, 0.8031], ["O", 0.3626, 0.0394, 0.893], ["O", 0.6222, 0.7124, 0.5353], ["Ti", 0.0764, 0.5738, 0.9991], ["O", 0.8664, 0.3295, 0.0689], ["O", 0.0878, 0.4047, 0.9877], ["O", 0.4628, 0.9027, 0.116], ["O", 0.6675, 0.3699, 0.1802], ["O", 0.5198, 0.3054, 0.8424], ["O", 0.9995, 0.0613, 0.656], ["Al", 0.7724, 0.8006, 0.8336], ["O", 0.2495, 0.6879, 0.4274], ["O", 0.4818, 0.4148, 0.329], ["O", 0.9012, 0.5624, 0.0103], ["O", 0.4156, 0.7519, 0.8901], ["O", 0.8257, 0.9108, 0.932], ["Ti", 0.5396, 0.0687, 0.0852], ["Ti", 1.0, 0.6434, 0.689], ["Ti", 0.689, 0.8654, 0.5318], ["O", 0.6268, 0.2077, 0.0196], ["Ti", 0.539, 0.7831, 0.2133], ["O", 0.7044, 0.4522, 0.4344], ["O", 0.6897, 0.4872, 0.9959], ["O", 0.5806, 0.188, 0.3982], ["O", 0.6505, 0.4449, 0.676], ["Ti", 0.5862, 0.5695, 0.4624], ["O", 0.7792, 0.2225, 0.3097], ["Ti", 0.2818, 0.6419, 0.8245], ["Al", 0.9031, 0.0582, 0.9177], ["Ti", 0.1245, 0.9269, 0.1182], ["O", 0.0099, 0.7854, 0.6227], ["O", 0.2581, 0.5539, 0.9779], ["O", 0.7922, 0.0976, 0.7916], ["O", 0.8508, 0.4298, 0.823], ["Ti", 0.8993, 0.5475, 0.3948], ["Al", 0.4707, 0.0741, 0.4271], ["O", 0.8992, 0.5271, 0.5879], ["Ti", 0.067, 0.2201, 0.7175], ["Ti", 0.8083, 0.9368, 0.1441], ["O", 0.8334, 0.5434, 0.2513], ["Al", 0.4033, 0.8947, 0.9642], ["O", 0.6586, 0.0606, 0.1978], ["O", 0.2461, 0.3143, 0.1892], ["O", 0.2487, 0.4235, 0.4762], ["Ti", 0.2925, 0.8675, 0.3737], ["O", 0.3276, 0.2369, 0.374], ["O", 0.4426, 0.4238, 0.0868], ["O", 0.8493, 0.0922, 0.0678], ["Ti", 0.9424, 0.8435, 0.3517], ["Al", 0.7139, 0.0809, 0.3762], ["O", 0.9632, 0.8664, 0.1691], ["O", 0.0087, 0.6771, 0.3614], ["Al", 0.7984, 0.4702, 0.1179], ["O", 0.5045, 0.5198, 0.8723], ["O", 0.3801, 0.1014, 0.5554], ["O", 0.7646, 0.0452, 0.5316], ["Ti", 0.6435, 0.0189, 0.8015], ["Al", 0.2913, 0.1522, 0.2361], ["Ti", 0.4917, 0.4407, 0.7234], ["Al", 0.7903, 0.5677, 0.8913], ["Al", 0.4633, 0.5351, 0.212], ["Al", 0.3143, 0.3935, 0.3245], ["O", 0.4548, 0.5326, 0.5609], ["O", 0.6957, 0.8189, 0.1712], ["O", 0.0059, 0.426, 0.3964], ["O", 0.3872, 0.3053, 0.6679], ["Al", 0.5317, 0.6564, 0.9469], ["O", 0.5708, 0.9653, 0.9384], ["O", 0.4967, 0.6575, 0.1032], ["Ti", 0.0982, 0.9255, 0.5962], ["O", 0.9789, 0.2036, 0.8679], ["O", 0.6787, 0.6954, 0.9059], ["O", 0.2437, 0.9133, 0.5271], ["O", 0.353, 0.0209, 0.3278], ["Al", 0.6315, 0.3343, 0.3398], ["O", 0.073, 0.3795, 0.7156], ["O", 0.6929, 0.8787, 0.713], ["O", 0.8285, 0.977, 0.305], ["O", 0.4174, 0.1496, 0.1376], ["Ti", 0.2995, 0.2371, 0.5388], ["O", 0.8606, 0.6754, 0.7859], ["O", 0.1313, 0.2372, 0.5493], ["Ti", 0.2916, 0.6044, 0.5665], ["O", 0.3026, 0.5426, 0.2529], ["O", 0.3179, 0.5126, 0.7377], ["O", 0.5916, 0.9592, 0.4273], ["O", 0.0513, 0.0021, 0.9658], ["O", 0.1944, 0.8171, 0.2413], ["O", 0.0978, 0.6174, 0.147]]}, "structure_after_r2scan": {"lattice_angstrom": [[11.103, 0.131, 0.114], [0.131, 11.169, 0.118], [0.114, 0.118, 10.87]], "sites_fractional": [["O", 0.4587, 0.8067, 0.3421], ["O", 0.1044, 0.6496, 0.8312], ["O", 0.8782, 0.2738, 0.6332], ["O", 0.2971, 0.7148, 0.6686], ["Ti", 0.1969, 0.0181, 0.8607], ["Ti", 0.7702, 0.2072, 0.1592], ["Al", 0.8116, 0.4135, 0.6739], ["Ti", 0.5742, 0.3564, 0.0082], ["O", 0.3044, 0.2784, 0.93], ["O", 0.0261, 0.9462, 0.4393], ["O", 0.1707, 0.0668, 0.1849], ["Ti", 0.0813, 0.4199, 0.5387], ["O", 0.1146, 0.5814, 0.5818], ["O", 0.8376, 0.7629, 0.4602], ["O", 0.1831, 0.916, 0.7487], ["Ti", 0.2587, 0.3863, 0.035], ["Al", 0.8572, 0.1196, 0.6373], ["O", 0.5547, 0.6091, 0.2922], ["O", 0.2493, 0.9068, 0.9977], ["Al", 0.9461, 0.3487, 0.9433], ["O", 0.2169, 0.1672, 0.7534], ["Al", 0.1772, 0.6641, 0.2692], ["O", 0.5454, 0.1247, 0.7324], ["Ti", 0.3978, 0.2017, 0.8008], ["O", 0.3684, 0.0467, 0.8765], ["O", 0.629, 0.7071, 0.531], ["Ti", 0.073, 0.5801, 0.9923], ["O", 0.8667, 0.3296, 0.0861], ["O", 0.0841, 0.4081, 0.9948], ["O", 0.469, 0.9025, 0.109], ["O", 0.6657, 0.354, 0.1962], ["O", 0.513, 0.3235, 0.8539], ["O", 0.0079, 0.0673, 0.6635], ["Al", 0.7758, 0.7972, 0.842], ["O", 0.2639, 0.6869, 0.4132], ["O", 0.4562, 0.4062, 0.3174], ["O", 0.8949, 0.5574, 0.026], ["O", 0.4191, 0.771, 0.881], ["O", 0.8325, 0.9031, 0.9406], ["Ti", 0.5456, 0.0637, 0.0899], ["Ti", 0.0037, 0.6505, 0.6951], ["Ti", 0.7032, 0.846, 0.5325], ["O", 0.6369, 0.2006, 0.0243], ["Ti", 0.5409, 0.773, 0.2018], ["O", 0.6655, 0.4291, 0.4444], ["O", 0.6806, 0.483, 0.0074], ["O", 0.5782, 0.1782, 0.3986], ["O", 0.6527, 0.4482, 0.6881], ["Ti", 0.5828, 0.5677, 0.4537], ["O", 0.8024, 0.1886, 0.3147], ["Ti", 0.3026, 0.6275, 0.8176], ["Al", 0.9056, 0.0552, 0.9188], ["Ti", 0.1289, 0.9366, 0.1147], ["O", 0.0078, 0.7987, 0.6393], ["O", 0.2538, 0.5484, 0.9722], ["O", 0.7989, 0.0901, 0.793], ["O", 0.8489, 0.429, 0.8339], ["Ti", 0.9086, 0.5764, 0.4016], ["Al", 0.4729, 0.0641, 0.4397], ["O", 0.8949, 0.5267, 0.5855], ["Ti", 0.0608, 0.2322, 0.7191], ["Ti", 0.8078, 0.9263, 0.1416], ["O", 0.8178, 0.5474, 0.2742], ["Al", 0.4084, 0.9064, 0.9558], ["O", 0.661, 0.0493, 0.2044], ["O", 0.2415, 0.3086, 0.1884], ["O", 0.2451, 0.4275, 0.4788], ["Ti", 0.3056, 0.8637, 0.3672], ["O", 0.3116, 0.2326, 0.3809], ["O", 0.4385, 0.4216, 0.0769], ["O", 0.8518, 0.0835, 0.072], ["Ti", 0.9477, 0.8469, 0.354], ["Al", 0.7152, 0.0686, 0.3858], ["O", 0.9685, 0.8754, 0.1722], ["O", 0.0265, 0.6847, 0.3472], ["Al", 0.7923, 0.468, 0.1375], ["O", 0.4764, 0.5598, 0.8376], ["O", 0.3743, 0.0964, 0.5646], ["O", 0.7766, 0.04, 0.5373], ["Ti", 0.6487, 0.021, 0.7885], ["Al", 0.2947, 0.1494, 0.2389], ["Ti", 0.4922, 0.4452, 0.7161], ["Al", 0.7877, 0.5644, 0.9043], ["Al", 0.4448, 0.531, 0.2007], ["Al", 0.2953, 0.3891, 0.3228], ["O", 0.4546, 0.5347, 0.5558], ["O", 0.6975, 0.8067, 0.1605], ["O", 0.0105, 0.4463, 0.3911], ["O", 0.3992, 0.3059, 0.6584], ["Al", 0.526, 0.6679, 0.937], ["O", 0.578, 0.9756, 0.9318], ["O", 0.4804, 0.6569, 0.0935], ["Ti", 0.0994, 0.9299, 0.5975], ["O", 0.9767, 0.2078, 0.8754], ["O", 0.6781, 0.6934, 0.9127], ["O", 0.24, 0.9071, 0.5139], ["O", 0.3657, 0.0201, 0.3297], ["Al", 0.5952, 0.3292, 0.3454], ["O", 0.0648, 0.3903, 0.7176], ["O", 0.7019, 0.87, 0.7125], ["O", 0.8121, 0.9453, 0.3165], ["O", 0.4213, 0.1503, 0.1346], ["Ti", 0.2918, 0.2331, 0.549], ["O", 0.8624, 0.6696, 0.7954], ["O", 0.1211, 0.2492, 0.5475], ["Ti", 0.2865, 0.6005, 0.5585], ["O", 0.283, 0.5366, 0.2391], ["O", 0.3016, 0.5003, 0.7238], ["O", 0.5964, 0.9546, 0.4514], ["O", 0.0553, 0.0032, 0.9586], ["O", 0.2043, 0.8268, 0.2383], ["O", 0.103, 0.6566, 0.1225]]}, "run_times": ["r²SCAN and HSE06 on the channel's crystal in our DFT code (8 atoms): 40 s on 16 vCPUs (AMD EPYC).", "melt, quench and vibrations of the glass with PET-MAD, 6 runs (112 atoms): 2,667 to 2,996 s each on 4 vCPUs (AMD EPYC).", "r²SCAN relaxation of the glass in our DFT code, 6 runs (112 atoms): 187 to 575 s each on 16 vCPUs (AMD EPYC, Intel Xeon).", "levels of the glass in our DFT code, once with HSE06 and twice with dielectric-dependent PBE0, 6 runs (112 atoms): 313 to 1,207 s each on 16 vCPUs (AMD EPYC, Intel Xeon).", "melt and quench of the insulator on the channel with PET-MAD, 10 runs (230 atoms): 1,176 to 1,997 s each on 16 vCPUs (AMD EPYC).", "r²SCAN relaxation of the stack in our DFT code, 10 runs (230 atoms): 217 to 369 s each on 16 vCPUs (AMD EPYC, Intel Xeon)."]}